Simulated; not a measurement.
{"formula": "ScCu2Au8", "space_group": "C2/m", "property": "plasma frequency and Fermi velocity", "method": {"name": "r²SCAN", "program": "The DFT code and BoltzTraP2 26.3.1", "known_error": "In our tests on 28 metals, its plasma frequencies missed the measured ones by 13% in the median and were mostly too high, most of all in the magnets Fe and FeSn, at 1.7 and 2.6 times the measured."}, "notes": ["BoltzTraP2 interpolated the bands from 896 irreducible k-points. The sums over the Fermi surface are at 300 K, without spin–orbit coupling. The plasma frequency is Drude's, unscreened. All electrons are taken to have one mean free path λ, which isn't calculated. Correlations that make electrons heavier are left out."], "values": {"plasma_frequency_eV": 4.88, "rms_fermi_velocity_1e5_m_per_s": 7.38, "resistivity_times_mean_free_path_1e-16_ohm_m2": 16.2, "lowest_plasma_frequency_eV": 4.61, "highest_plasma_frequency_eV": 5.15, "resistivity_times_mean_free_path_along_best_axis_1e-16_ohm_m2": 14.6, "resistivity_times_mean_free_path_along_worst_axis_1e-16_ohm_m2": 18.2}, "structure": {"cell": {"a": 14.518, "b": 4.082, "c": 6.508, "beta": 108.27}, "sites": [["Sc", "2a", 0, 0, 0], ["Cu", "4i", 0.2774, 0, 0.3603], ["Au", "4i", 0.1045, 0, 0.4623], ["Au", "4i", 0.1816, 0, 0.9243], ["Au", "4i", 0.3545, 0, 0.7951], ["Au", "4i", 0.4551, 0, 0.2715]], "relaxed_in": "r²SCAN", "starting_structure": "a calculated one from the Alexandria database"}, "ground_state": {"method": "r²SCAN", "program": "dft", "energy_above_hull_meV_per_atom": 28, "magnetic_order": "none"}, "notes_on_the_results": {"notes": ["The plasma frequency is 5.15 eV along b, 4.85 at 18° from a and 4.61 at 18° from the normal to the ab plane, with a root mean square of 4.88. On their own k-mesh, these sums have 0.28 states per eV and atom at the Fermi level.", "The resistivity times λ is 14.6 × 10⁻¹⁶ Ω m² along b, 16.2 at 19° from a and 18.2 at 19° from the normal to the ab plane, with a harmonic mean of 16.2."]}, "run_times": {"this_property": ["r²SCAN single point with band energies, 5 runs (11 atoms, 240 k-points): from 17 s (bands at 320 k-points) to 49 s (bands at 896 k-points) on 16 vCPUs, summing to 2.4 min.", "BoltzTraP2, band interpolation and Boltzmann transport, 3 runs (11 atoms, 5 bands): from 7 s (121 irreducible k-points) to 8 s (896 irreducible k-points) on 4 vCPUs (AMD EPYC), summing to 22 s.", "Together these used 40 vCPU-minutes."]}}